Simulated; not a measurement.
{"formula": "Ag2SnTeS2", "space_group": "Cmc2_1", "property": "second-order optical susceptibility", "method": {"name": "r²SCAN perturbation theory to third order, for the electrons at low frequency with the ions held, on the structure from r²SCAN+rVV10", "program": "The DFT code, with our own scripts for the figures over directions", "known_error": "The error of these figures isn't known, since our tests against measurement counted no such run."}, "notes": ["The response has local fields but no excitons, and keeps r²SCAN's own gap, which is about 0.5 eV on its k-mesh, though a mesh can miss the band edges.", "Where a cation has a lone pair, as Pb, Bi and Sn can, r²SCAN can greatly overstate the polar distortion, as it did in PbTiO₃ and Sn₂P₂S₆.", "The values leave out spin–orbit coupling.", "The remaining notes are on the crystal's structure and ground state.", "r²SCAN+rVV10 puts Cu's and Ag's filled d levels too high, so such a compound's gap is typically 0.6 to 1.1 eV too narrow, and can close."], "caution": "Some of these results are doubtful; see the notes after them.", "structure": {"cell": {"a": 12.358, "b": 7.323, "c": 7.091}, "sites": [["Ag", "8b", 0.1831, 0.1474, 0], ["Sn", "4a", 0, 0.3117, 0.4404], ["Te", "4a", 0, 0.3203, 0.8373], ["S", "8b", 0.1658, 0.1672, 0.3528]], "relaxed_in": "r²SCAN+rVV10", "starting_structure": "a calculated one from the Alexandria database"}, "values": {"powder_d_pm_per_V": null, "largest_d_with_pump_and_harmonic_polarised_alike_pm_per_V": null}, "ground_state": {"method": "r²SCAN+rVV10", "program": "dft", "energy_above_hull_meV_per_atom": 79, "magnetic_order": "none"}, "notes_on_the_results": {"notes": ["This run failed a check, so its figures are only in these notes, as calculated, and aren't given as values. In r²SCAN+rVV10 the least direct gap is only 0.52 eV, under our limit of 0.7 eV, below which a response of third order depends strongly on the gap, and may not be converged.", "d = χ⁽²⁾/2 in pm/V, with x, y and z along a, b and c: d₃₃ = +176, d₃₁ = −34.3, d₃₂ = −9.31, and symmetry gives the rest.", "Kurtz and Perry's root mean square over orientations, as for a powder, is 72.4 pm/V. With the pump and its harmonic polarised alike, d reaches 176 pm/V, along c.", "The electrons' refractive index at low frequency is 2.880 for light polarised along a, 3.012 along b and 3.111 along c. Miller's ratio, the powder's d over the cube of the mean susceptibility of 8.02, is 0.141 pm/V. The run bounds its own numerical error at 0.64 pm/V in an entry of d."]}, "run_times": {"this_property": ["r²SCAN DFPT Raman tensors and χ⁽²⁾ with their ground state (12 atoms, 4×4×4 k-mesh, 392-point k-mesh for the density and further k-points of its own for the field's response): 40 min on 16 vCPUs (Intel Xeon)."]}}